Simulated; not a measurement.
{"formula": "TlYCrCl6", "space_group": "C2", "property": "refractive index and optical absorption", "method": {"name": "r²SCAN+U+rVV10 by independent particles, moved to HSE06's gap, without excitons, local fields, phonons or spin–orbit coupling", "program": "dft", "known_error": "We have no test on magnets, and in our tests on 54 other crystals with direct gaps over 1.2 eV, it missed the refractive index measured below the gap by 3% on average."}, "notes": ["The onsets share the error of HSE06's gap. In our tests on 44 magnetic insulators of 3d metals, HSE06 missed the measured gap, mostly an edge of absorption, by 0.7 eV on average, and was usually too wide.", "Coordinates of k are in the reciprocal axes of the conventional cell.", "The remaining notes are on the crystal's structure and ground state.", "In our tests on five chlorides and bromides, the gap in r²SCAN with a U was up to 1.5 eV too narrow.", "r²SCAN+U+rVV10 can choose the wrong magnetic order, or give one to a crystal that really has none."], "caution": "Some of these results are doubtful; see the notes after them.", "values": {"refractive_index_at_long_wavelengths": 1.76, "electronic_permittivity": 3.08, "refractive_index_at_589_nm": 1.79, "refractive_index_at_589_nm_by_polarisation": {"at 36° from a": 1.77, "along b": 1.79, "at 39° from c": 1.8}, "birefringence_at_long_wavelengths": 0.027, "birefringence_at_589_nm": 0.029, "abbe_number": 35, "onset_of_direct_absorption_at_1_per_μm_eV": 3.34, "onset_above_band_gap_eV": 0.05, "onset_of_direct_absorption_at_10_per_μm_eV": 5.96, "direct_absorption_at_589_nm_per_μm": 0, "efficiency_of_an_ideal_solar_cell_0.5_μm_thick_by_direct_absorption_percent": 0.8}, "structure": {"cell": {"a": 6.901, "b": 11.273, "c": 6.809, "beta": 93.08}, "sites": [["Tl", "2a", 0, 0, 0], ["Y", "2b", 0, 0.3317, 0.5], ["Cr", "2b", 0, 0.6718, 0.5], ["Cl", "4c", 0.1244, 0.5176, 0.716], ["Cl", "4c", 0.1773, 0.8191, 0.6965], ["Cl", "4c", 0.1878, 0.1922, 0.7442]], "relaxed_in": "r²SCAN+U+rVV10 (U = 1 eV on Cr)", "starting_structure": "a calculated one from the Alexandria database"}, "ground_state": {"method": "r²SCAN+U+rVV10", "program": "dft", "energy_above_hull_meV_per_atom": 43, "magnetic_order": "ferromagnetic", "kind_of_order_is_decided_in_this_method": false}, "notes_on_the_results": {"notes": ["Every transition is moved up by 1.66 eV, which makes the least direct gap 3.30 eV, as in HSE06. That is also its band gap, to within 0.02 eV.", "The transition across r²SCAN+U+rVV10's least direct gap, at a point near k = (0.32, 0, −0.22), is forbidden or nearly so: its Kane energy 2|p|²/m is under 0.01 eV. No transition at that point up to 3.0 eV higher has a mean Kane energy of 1 eV.", "The polarisations' onsets lie close together: their spread, from where one reaches 1 per μm to where all do, is 0.01 eV.", "Up to 10 eV, the mean ε₂, smoothed by 0.1 eV, has peaks of 1.0 at 6.1 eV and 5.4 at 7.9 eV.", "The shift exceeds the gap that it corrects, so the strength of the absorption near the edge is uncertain. Where that absorption is strong, the index is uncertain too, even at long wavelengths. In a magnet one shift for all transitions is crude, and those within an ion's own shell, which colour many such crystals, are missing. If p, d or f levels of Tl form a band edge, spin–orbit coupling mixes them, which can brighten a weak or forbidden transition, though not one that parity forbids.", "The remaining notes are on the crystal's structure and ground state.", "The magnetic order is undecided, since the lowest states are too close to rank with confidence.", "The gap depends on the order: in r²SCAN+U+rVV10 and on the same k-points, another state, with opposed spins and no net moment, has a gap that is 0.09 eV wider."]}, "run_times": {"this_property": ["HSE06 single point with band energies (9 atoms, 32 k-points, bands at 6 k-points, spin-polarised): 16 s on 16 vCPUs (AMD EPYC).", "r²SCAN+U+rVV10 single point with independent-particle optics (9 atoms, 192 k-points, 96-point k-mesh for the optics, 99 bands, k·p interpolation between the k-points, spin-polarised): 32 s on 16 vCPUs (AMD EPYC).", "r²SCAN+U+rVV10 single point with independent-particle optics (9 atoms, 192 k-points, 1 k-point for the optics, 28 empty bands, spin-polarised): 30 s on 16 vCPUs (AMD EPYC).", "Together these used 21 vCPU-minutes."]}}